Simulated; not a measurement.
{"formula": "Ag2AsHSe4", "space_group": "P1", "property": "refractive index and optical absorption", "method": {"name": "r²SCAN by independent particles, moved to HSE06's gap, without excitons, local fields, phonons or spin–orbit coupling", "program": "dft", "known_error": "In our tests on 54 crystals with direct gaps over 1.2 eV, it missed the refractive index measured below the gap by 3% on average, while Abbe numbers were about a quarter too high, and absorption near the edge was often only half the measured."}, "notes": ["Local fields, which are strong in a molecule or a molecular ion, would lower the index most along its bonds, and can halve the birefringence.", "The onsets share the error of HSE06's gap. In our tests on 80 compounds of Cu or Ag, HSE06 missed the measured gap by 0.35 eV on average, and was usually too narrow.", "Coordinates of k are in the reciprocal axes of the conventional cell.", "The remaining notes are on the crystal's structure and ground state.", "r²SCAN puts Cu's and Ag's filled d levels too high, so such a compound's gap is typically 0.6 to 1.1 eV too narrow, and can close."], "values": {"refractive_index_at_long_wavelengths": 2.87, "electronic_permittivity": 8.26, "refractive_index_at_589_nm": 3.65, "refractive_index_at_589_nm_by_polarisation": {"at 16° from b": 3.41, "at 43° from a": 3.46, "at 49° from a": 4.07}, "birefringence_at_long_wavelengths": 0.201, "birefringence_at_589_nm": 0.652, "abbe_number": null, "onset_of_direct_absorption_at_1_per_μm_eV": 1.6, "onset_above_band_gap_eV": 0.2, "onset_of_direct_absorption_at_10_per_μm_eV": 1.92, "direct_absorption_at_589_nm_per_μm": 19, "efficiency_of_an_ideal_solar_cell_0.5_μm_thick_by_direct_absorption_percent": 26.7}, "structure": {"cell": {"a": 5.835, "b": 5.991, "c": 6.68, "alpha": 114.75, "beta": 112.78, "gamma": 93.61}, "sites": [["Ag", "1a", 0, 0, 0], ["Ag", "1a", 0.1838, 0.8806, 0.58], ["As", "1a", 0.7534, 0.282, 0.5448], ["H", "1a", 0.5127, 0.4289, 0.1678], ["Se", "1a", 0.1454, 0.6012, 0.7913], ["Se", "1a", 0.399, 0.4199, 0.3287], ["Se", "1a", 0.6414, 0.207, 0.8148], ["Se", "1a", 0.7732, 0.9063, 0.2498]], "relaxed_in": "r²SCAN", "starting_structure": "a calculated one from the Alexandria database"}, "ground_state": {"method": "r²SCAN", "program": "dft", "energy_above_hull_meV_per_atom": 48, "magnetic_order": "none"}, "notes_on_the_results": {"notes": ["Every transition is moved up by 0.62 eV, which makes the least direct gap 1.49 eV, as in HSE06. The band gap in HSE06 is 1.39 eV, and without phonons nothing is absorbed between the two.", "The transition across r²SCAN's least direct gap, at the zone-boundary point k = (0.5, −0.5, 0), is weak: its Kane energy 2|p|²/m is 0.18 eV, as a mean over polarisations. The first transition at that point whose mean Kane energy is 1 eV or more lies 1.06 eV higher.", "Some polarisation reaches 1 per μm at 1.52 eV, and at 1.72 eV all of them do, a spread of 0.20 eV. The first polarisation lies at 39° from b and the last at 28° from a, 83° apart.", "Up to 8 eV, the mean ε₂, smoothed by 0.1 eV, has peaks of 8.3 at 2.3 eV, 8.6 at 4.3 eV and 7.3 at 7.1 eV.", "Light of 589 nm lies above the direct gap, so the index there is the real part of a complex one, which we haven't tested and which can change fast with the wavelength. The mean index doesn't rise from 656 nm to 486, where it is 3.71 and 2.63, so it has no Abbe number.", "Sunlight (AM1.5G) offers 33.1 mA/cm² above the band gap of 1.39 eV, of which a film 500 nm thick on a mirror, with no reflection at its front, absorbs 26.5 by direct transitions. With only the radiative loss of a perfect absorber with that gap, a film's efficiency would be 26.7%."]}, "run_times": {"this_property": ["HSE06 single point with band energies (8 atoms, 100 k-points, bands at 8 k-points): 62 s on 16 vCPUs (Intel Xeon).", "r²SCAN single point with independent-particle optics (8 atoms, 180 k-points, 95 bands, k·p interpolation between the k-points): 85 s on 4 vCPUs (Intel Xeon).", "r²SCAN single point with independent-particle optics (8 atoms, 180 k-points, 1 k-point for the optics, 13 empty bands): 1.8 min on 4 vCPUs (Intel Xeon).", "Together these used 29 vCPU-minutes."]}}